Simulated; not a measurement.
{"step": "the O vacancy + H₂ → 2 H on its cations", "site": "a vacancy of O", "place": "1.0 Å into the amorphous InGaZnO₄ from interface 1, amorphous InGaZnO₄ under amorphous HfO₂", "stack": "amorphous HfO₂ on amorphous InGaZnO₄", "series": ["the reactions of one O vacancy (at O213, a vacancy of O) in a stack of amorphous HfO₂ on amorphous InGaZnO₄, by the reagent", "the step the O vacancy + H₂ → 2 H on its cations, at the O vacancy of amorphous InGaZnO₄ in a stack of amorphous HfO₂ on amorphous InGaZnO₄, by its depth at interface 1, amorphous InGaZnO₄ under amorphous HfO₂", "the O vacancy + H₂ → 2 H on its cations, at the vacancy that O213 leaves in a stack of amorphous HfO₂ on amorphous InGa₃Zn₂O₈, and in stacks made from the same glass, by the channel's share of In among In and Ga"], "model": "The clean cell has 260 atoms and is 11.0 × 11.0 Å in the plane. It repeats 14 Å of amorphous InGaZnO₄ and 12 Å of amorphous HfO₂, with no vacuum. The periodic stack has 14 Å of amorphous InGaZnO₄ and 12 Å of amorphous HfO₂, with two abrupt interfaces and no hydrogen. Both glasses were melted and quenched together, with walls to keep their cations from mixing, on the learned potential NEP89, and then annealed on the learned potential PET-MAD, while a restraint kept the layers from polarising along the normal. This one was chosen from 8 that r²SCAN relaxed, by their energies, gaps, built-in fields and odd coordinations. r²SCAN aged it by keeping whichever of 280 local disturbances lowered it, and relaxed its atoms and its period at a fixed area. It is one model of many possible local structures.", "method": "Plane-wave PAW DFT in our DFT code, with waves that fade out about a cutoff of 510 eV and end at 561, the one k-point (¼, ¼, ¼) and 0.01 eV of Gaussian smearing. A model of springs sketched routes for this step, with its possible partners and the sides from which they meet. PET-MAD and another learned potential followed those, and proposed 3 routes. The meta-GGA r²SCAN took a single point at each one's top, and relaxed the ends of each, with all atoms free in a fixed lattice. It ran a climbing-image nudged elastic band of five inner images on 2 of them, and the one with about the lowest top is given, with a preference for the named bonds and for low ends. The screened hybrid HSE06 then relaxed that route's ends and band again. The values in the double range-separated hybrid HISS are single points on HSE06's structures. The values in r²SCAN+rVV10 and the GGA RPBE are single points on r²SCAN's structures. The periodic images of each stage's fitted dipole are removed by this study's own model of layered dielectrics. Every functional's start, top and end were solved with a search for lower electronic states. This is one step at one site of one model, and another mechanism can be lower. The energies have no vibrations, tunnelling or temperature.", "known_errors": "Against 10 measured activation energies of H₂'s reaction with dangling bonds and of the H's loss, with zero-point terms, HSE06 was 0.35 eV off on average (16% of their size). That missed our marks, but beat predicting no change between like cases. The others' mean misses were: HISS 0.36 eV (17%), r²SCAN 0.39 eV (18%). At the Si and Ge of a channel, its barriers counted from H₂ in the gas were on average 0.33 eV too low (21%), and its energies to free an H atom 0.48 eV too high (18%). Some of the measured barriers count from H₂ dissolved in the oxide, which could move that first error by 0.1 eV (6%) either way. Those are all in Si, SiGe, SiC or SiO₂, and no other material's, passivant's or step's energy was checked. In 162 cases drawn at random, a wider search from another seed found a top over 0.1 eV lower in r²SCAN for 11, by up to 1.05 eV (65% of its barrier). In 124 cases, VASP's r²SCAN barrier on the same structures differed by 0.01 eV on average (0.9%). A site alone was relaxed once from the clean stack's structure, with no search for lower forms. ", "notes": ["In HSE06 and r²SCAN the program warned that an end may lie above its minimum, which would make the barrier from it too low."], "conventions": "The reaction energy is the end's less the start's. Each is this route's own local minimum, with the reactants or the products side by side, and their lowest form can lie well under it. Atoms keep their numbers in the clean stack, but for added ones and the site's own H, which follow those, and z runs across the layers. Each near atom is given in one periodic image, so a bond may cross the cell's edge. An IAO charge is an atom's charge in our DFT code's intrinsic atomic orbitals.", "bonds_in_HSE06": {"broken": ["In23–O79", "In23–O90", "Zn41–O191", "Hf177–O239", "H261–H262"], "formed": ["In21–H261", "In23–O113", "In23–O114", "In33–H261", "In33–H262", "Zn51–O95", "Zn60–H261", "Hf146–O239"]}, "barrier_eV": {"HSE06": 0.96, "HISS": 0.94}, "reverse_barrier_eV": {"HSE06": 0.55, "HISS": 0.69}, "reaction_energy_eV": {"HSE06": 0.42, "HISS": 0.25}, "agreement_of_the_functionals": {"spread_of_the_barrier": "0.12 eV, or 13% of HSE06's barrier", "all_give_the_reaction_energy_one_sign": true}, "paths": {"HSE06": {"distance_along_it_angstrom": [0.0, 1.28, 2.43, 4.6, 6.1, 7.75, 9.65], "uncorrected_energy_eV": [0.0, 0.04, -0.01, 0.06, 0.07, 0.97, 0.42], "lengths_angstrom": {"In21–H261": [3.42, 2.82, 3.43, 3.91, 3.08, 2.37, 1.88], "In23–O79": [2.18, 2.19, 2.19, 2.9, 3.14, 3.17, 3.25], "In23–O90": [2.1, 2.11, 2.1, 2.41, 3.08, 3.12, 2.95], "In23–O113": [3.24, 3.2, 3.19, 2.24, 2.09, 2.08, 2.1], "In23–O114": [3.61, 3.58, 3.61, 2.97, 2.3, 2.27, 2.22], "In33–H261": [3.12, 2.61, 3.23, 3.37, 2.56, 1.86, 2.01], "In33–H262": [2.74, 3.2, 2.58, 2.89, 3.1, 2.89, 1.91], "Zn41–O191": [2.26, 2.39, 2.45, 2.65, 2.68, 3.25, 2.91], "Zn51–O95": [2.64, 2.57, 2.56, 2.36, 2.15, 2.15, 2.13], "Zn60–H261": [4.07, 3.39, 3.99, 4.49, 3.73, 3.03, 1.88], "Hf146–O239": [3.13, 2.48, 2.22, 2.23, 2.24, 2.22, 2.21], "Hf161–H262": [2.39, 2.35, 2.38, 2.29, 2.33, 2.09, 2.13], "Hf177–O239": [2.28, 2.81, 3.08, 3.02, 3.0, 2.96, 2.98], "H261–H262": [0.75, 0.76, 0.76, 0.76, 0.76, 1.23, 2.34]}}}, "rates": {"about": "Estimates as (kT/h) exp(−barrier/kT), with any zero-point term above, and with no entropy or tunnelling. They are for atoms that already lie as at that end, so the supply of a reactant isn't in them. A barrier under 0.15 eV has none, nor has a path with no top between its ends, or an end that is held or that lies over a dip. The isotope ratio is from the harmonic partition functions of the modes above. An error of 0.1 eV is a factor of 18 at 125 °C, and of 6 at 400 °C.", "forward at 125 °C": {"log10_per_second": {"HSE06": 2.4, "HISS": 2.7}, "spread_in_decades": 1.6, "rate_over_that_with_D_for_every_moving_H": 4.5}, "forward at 400 °C": {"log10_per_second": {"HSE06": 6.9, "HISS": 7.1}, "spread_in_decades": 0.9, "rate_over_that_with_D_for_every_moving_H": 2.8}, "reverse at 125 °C": {"log10_per_second": {"HSE06": 7.0, "HISS": 5.2}, "spread_in_decades": 4.1, "rate_over_that_with_D_for_every_moving_H": 2.1}, "reverse at 400 °C": {"log10_per_second": {"HSE06": 9.6, "HISS": 8.6}, "spread_in_decades": 2.4, "rate_over_that_with_D_for_every_moving_H": 1.6}}, "electrons_in_HSE06": {"gap of amorphous InGaZnO₄, eV": 2.62, "start": {"iao_charges": {"H261": 0.04, "H262": 0.01, "In33": 0.61, "In21": 0.99, "Hf161": 1.5}, "localised orbitals over the valence edge of amorphous InGaZnO₄": [{"eV": 1.63, "spin": "both", "filling": 1.0, "largest_shares": {"In33": 0.3, "In21": 0.08, "O197": 0.07, "O114": 0.06}}]}, "top": {"iao_charges": {"H261": -0.02, "H262": -0.36, "In33": 0.81, "In21": 1.08, "Hf161": 1.52}, "localised orbitals over the valence edge of amorphous InGaZnO₄": [{"eV": 1.55, "spin": "both", "filling": 1.0, "largest_shares": {"H262": 0.25, "H261": 0.14, "In33": 0.12, "O76": 0.05}}]}, "end": {"iao_charges": {"H261": -0.28, "H262": -0.26, "In33": 0.97, "In21": 1.08, "Hf161": 1.53}, "localised orbitals over the valence edge of amorphous InGaZnO₄": [{"eV": 0.54, "spin": "both", "filling": 1.0, "largest_shares": {"H262": 0.16, "H261": 0.15, "O82": 0.13, "O85": 0.05}}, {"eV": 4.4, "spin": "both", "filling": 0.0, "largest_shares": {"In33": 0.11, "H262": 0.04, "O79": 0.03, "H261": 0.03}}]}}, "ends_in_HSE06": {"start": [{"atom": "H261", "bonds_angstrom": {"H262": 0.753}}, {"atom": "H262", "bonds_angstrom": {"H261": 0.753, "Hf161": 2.392}, "bond_angles_degrees": [82.3]}, {"atom": "In33", "bonds_angstrom": {"O114": 2.167, "O209": 2.172, "O79": 2.282, "In21": 3.142, "In29": 3.228}}, {"atom": "In21", "bonds_angstrom": {"O85": 2.054, "O197": 2.111, "O237": 2.199, "O227": 2.27, "In33": 3.142}}, {"atom": "Hf161", "bonds_angstrom": {"O114": 1.943, "O137": 1.975, "O72": 2.04, "O229": 2.051, "O210": 2.118, "H262": 2.392}}], "end": [{"atom": "H261", "bonds_angstrom": {"Zn60": 1.876, "In21": 1.881, "In33": 2.013}, "bond_angles_degrees": [117.8, 118.0, 124.1]}, {"atom": "H262", "bonds_angstrom": {"In33": 1.913, "Hf161": 2.131}, "bond_angles_degrees": [107.0]}, {"atom": "In33", "bonds_angstrom": {"H262": 1.913, "H261": 2.013, "O209": 2.069, "O79": 2.099, "O114": 2.142}}, {"atom": "In21", "bonds_angstrom": {"H261": 1.881, "O85": 2.031, "O197": 2.117, "O237": 2.148, "O227": 2.205}}, {"atom": "Hf161", "bonds_angstrom": {"O137": 2.004, "O72": 2.024, "O229": 2.073, "O210": 2.128, "H262": 2.131, "O114": 2.155}}]}, "near_atoms_in_HSE06_angstrom": {"start": {"H262": [0.22, -0.32, 0.09], "H261": [-0.51, -0.13, 0.13], "Zn41": [-1.19, -2.39, -0.06], "Hf161": [0.45, 1.63, 1.46], "O229": [-0.85, 0.35, 2.41], "O72": [2.1, 0.47, 1.73], "O76": [-2.4, -1.08, -0.73], "O85": [0.61, -2.84, 0.2], "O114": [0.77, 2.17, -0.38], "In33": [1.56, 0.91, -1.95], "O104": [-1.64, 1.18, -2.2], "Ga19": [-1.71, -0.65, -2.42], "O251": [-0.19, -1.78, -2.45], "In21": [1.99, -2.09, -1.13], "O210": [-1.27, 2.83, 1.77], "Zn55": [-3.47, -0.22, 0.6], "Zn60": [3.52, 0.27, 0.43], "Hf146": [-0.96, -1.51, 3.3], "O209": [0.64, 2.55, -3.04], "O137": [1.57, 2.95, 2.41], "Zn51": [0.08, 3.59, -1.52], "O197": [2.71, -1.67, -3.07], "O259": [4.05, 2.07, -0.45], "Zn57": [1.16, -4.7, 0.19], "O191": [-2.06, -3.78, -1.61], "O82": [4.46, -0.7, -0.9], "O227": [1.54, -4.15, -1.98], "O237": [3.69, -3.18, -0.25], "O79": [3.47, 1.5, -3.05], "O239": [1.21, -0.07, 5.04], "In23": [3.75, 3.39, -2.01], "Zn58": [4.99, 0.78, -1.93], "O113": [2.67, 5.07, 0.54], "O95": [-0.58, 5.03, -3.63], "O90": [-5.26, 3.43, -2.67], "Hf177": [2.94, 0.92, 6.14]}, "top, those over 0.1 Å from the start": {"H262": [0.0, 0.0, 0.0], "H261": [0.9, -0.03, -0.83], "Zn41": [-0.89, -1.7, 0.36], "Hf161": [0.45, 1.64, 1.2], "O229": [-0.75, 0.46, 2.41], "O72": [2.11, 0.52, 1.58], "O76": [-2.47, -1.16, -0.59], "O85": [0.7, -2.69, 0.3], "O114": [1.15, 2.58, -0.56], "In33": [1.62, 1.07, -2.14], "O104": [-1.72, 1.08, -2.19], "Ga19": [-1.82, -0.76, -2.28], "O210": [-1.24, 2.87, 1.65], "Zn55": [-3.47, -0.11, 0.66], "Zn60": [3.65, 0.26, 0.42], "Hf146": [-0.72, -1.33, 3.55], "O209": [0.47, 2.45, -3.18], "O137": [1.56, 2.95, 2.28], "Zn51": [0.04, 3.86, -1.81], "O197": [2.64, -1.58, -3.04], "O259": [4.08, 2.1, -0.35], "Zn57": [1.04, -4.6, 0.21], "O191": [-2.18, -3.82, -1.74], "O82": [4.6, -0.54, -0.98], "O237": [3.74, -3.02, -0.22], "O79": [3.37, 1.43, -3.15], "O239": [0.83, -0.36, 4.81], "In23": [3.06, 3.74, -0.99], "Zn58": [4.92, 1.16, -2.0], "O113": [2.69, 5.15, 0.48], "O95": [-0.59, 4.98, -3.52], "O90": [-5.3, 3.22, -2.56], "Hf177": [3.14, 0.95, 6.12]}, "end, those over 0.1 Å from the start": {"H262": [0.16, 0.51, -0.57], "H261": [2.33, -0.32, -0.85], "Zn41": [-1.02, -2.01, 0.28], "Hf161": [0.47, 1.7, 1.18], "O229": [-0.74, 0.44, 2.29], "O72": [2.09, 0.55, 1.56], "O76": [-2.4, -1.09, -0.59], "O85": [0.66, -2.77, 0.29], "O114": [1.25, 2.77, -0.52], "In33": [1.4, 1.13, -1.89], "O104": [-1.84, 1.12, -2.27], "Ga19": [-1.79, -0.71, -2.3], "O251": [-0.15, -1.65, -2.4], "O210": [-1.24, 2.88, 1.64], "Zn55": [-3.51, -0.11, 0.64], "Zn60": [3.67, 0.2, 0.37], "Hf146": [-0.71, -1.32, 3.51], "O209": [0.4, 2.47, -3.1], "O137": [1.54, 2.96, 2.31], "Zn51": [0.04, 3.93, -1.8], "Zn57": [1.04, -4.66, 0.21], "O191": [-2.16, -3.77, -1.73], "O82": [4.95, -0.48, -0.9], "O237": [3.79, -2.99, -0.19], "O79": [3.15, 1.24, -3.05], "O239": [0.82, -0.36, 4.78], "In23": [3.17, 3.77, -1.01], "Zn58": [4.82, 1.11, -2.04], "O113": [2.71, 5.18, 0.48], "O95": [-0.59, 5.01, -3.53], "O90": [-5.39, 3.28, -2.59], "Hf177": [3.15, 0.95, 6.12]}}, "run_times": ["r²SCAN relaxation in our DFT code (260 atoms): 120 s on 16 vCPUs (AMD EPYC).", "r²SCAN single point with a search for lower states in our DFT code, 5 runs (259 to 261 atoms): 162 to 309 s each on 32 vCPUs (AMD EPYC, Intel Xeon).", "sketches of the reaction's routes from a model of springs: 5 s on 2 vCPUs (AMD EPYC).", "searches for saddles and their ends with a learned potential, and not DFT (261 atoms): 36 s on one shared H100.", "r²SCAN single point in our DFT code, 3 runs (261 atoms): 88 to 150 s each on 16 vCPUs (AMD EPYC, Intel Xeon).", "r²SCAN relaxation of a reaction's end in our DFT code, 7 runs (259 to 261 atoms): 219 to 482 s each on 16 vCPUs (AMD EPYC, Intel Xeon).", "search of the reaction's routes with the learned potential PET-MAD (261 atoms): 822 s on 16 vCPUs (AMD EPYC).", "r²SCAN elastic band in our DFT code, 2 runs (261 atoms): 990 to 1,551 s each on 32 vCPUs (AMD EPYC).", "HSE06 relaxation in our DFT code (260 atoms): 395 s on 32 vCPUs (AMD EPYC).", "HSE06 single point with a search for lower states in our DFT code (260 atoms): 70 s on one H100.", "HSE06 relaxation of a reaction's end in our DFT code, 3 runs (259 to 261 atoms): 22 to 32 s each on one H200.", "HSE06 elastic band in our DFT code (261 atoms): 231 s on one H100.", "HSE06 single point with a search for lower states in our DFT code, 4 runs (259 to 261 atoms): 62 to 69 s each on one H200.", "HISS single point with a search for lower states in our DFT code, 4 runs (260 to 261 atoms): 82 to 105 s each on one H200.", "HISS single point with a search for lower states in our DFT code (259 atoms): 116 s on one H100.", "RPBE single point with a search for lower states in our DFT code, 5 runs (259 to 261 atoms): 96 to 141 s each on 32 vCPUs (AMD EPYC).", "r²SCAN+rVV10 single point with a search for lower states in our DFT code, 5 runs (259 to 261 atoms): 98 to 201 s each on 32 vCPUs (AMD EPYC, Intel Xeon).", "r²SCAN displacements of hydrogen in our DFT code, 3 runs (261 atoms): 624 to 841 s each on 16 vCPUs (AMD EPYC, Intel Xeon)."]}